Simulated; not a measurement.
{"formula": "Pb4Zr2Ta2O13", "space_group": "P1", "property": "second-order optical susceptibility", "method": {"name": "r²SCAN perturbation theory to third order, for the electrons at low frequency with the ions held", "program": "The DFT code, with our own scripts for the figures over directions", "known_error": "In our tests on 17 crystals with gaps over 1.5 eV in r²SCAN, a main entry was typically 15% from the one measured with infrared light and at worst 3 times it, in NaNO₂, and small entries were far rougher."}, "notes": ["The response has local fields but no excitons, and keeps r²SCAN's own gap, which is about 2.3 eV on its k-mesh, though a mesh can miss the band edges.", "d is half of χ⁽²⁾, in Voigt's notation with x along a and y in the plane of a and b. Symmetry, and Kleinman's at low frequency, gives the entries that aren't listed, and all change sign in the inverted crystal.", "A powder's d is Kurtz and Perry's root mean square over orientations, which ignores phase matching. The largest d is a size, without its sign.", "Where a cation has a lone pair, as Pb, Bi and Sn can, r²SCAN can greatly overstate the polar distortion, as it did in PbTiO₃ and Sn₂P₂S₆.", "The tests that give the known error had no compound of Pb.", "The values leave out spin–orbit coupling.", "The remaining notes are on the crystal's structure and ground state.", "The gap in r²SCAN is typically 20 to 30% too narrow, by our tests.", "With spin–orbit coupling a gap in r²SCAN is usually too narrow, so it needn't be nearer the real one than the gap without."], "caution": "Some of these results are doubtful; see the notes after them.", "values": {"powder_d_pm_per_V": 3.92, "largest_d_with_pump_and_harmonic_polarised_alike_pm_per_V": 5.93, "light_polarised_for_that_d": "at θ = 75° from z and φ = −154° from x", "d_pm_per_V": {"d33": -4.92, "d16": -3.61, "d32": 2.95, "d22": 2.75, "d11": -2.29, "d31": 2.17, "d14": -0.94, "d23": -0.61, "d13": -0.56, "d12": 0.04}, "refractive_indices_for_light_polarised": {"at θ = 87° from z and φ = −1° from x": 2.326, "at θ = 56° from z and φ = −93° from x": 2.331, "at θ = 34° from z and φ = 93° from x": 2.366}, "miller_ratio_pm_per_V": 0.044}, "structure": {"cell": {"a": 7.605, "b": 7.61, "c": 7.609, "alpha": 90.02, "beta": 119.96, "gamma": 119.99}, "sites": [["Pb", "1a", 0, 0, 0], ["Pb", "1a", -0.0403, 0.48, 0.0283], ["Pb", "1a", 0.4498, 0.5188, -0.0183], ["Pb", "1a", 0.502, 0.5006, 0.5016], ["Zr", "1a", -0.0349, 0.4975, 0.5009], ["Zr", "1a", 0.4647, 0.9978, 0.0011], ["Ta", "1a", -0.0302, 1.0023, 0.4966], ["Ta", "1a", 0.4717, 0.9953, 0.5045], ["O", "1a", 0.0964, 0.3035, 0.5743], ["O", "1a", 0.1915, 0.0538, 0.8155], ["O", "1a", 0.2107, 0.0564, 0.4413], ["O", "1a", 0.2268, 0.3699, 0.1323], ["O", "1a", 0.218, 0.6873, 0.424], ["O", "1a", 0.2295, 0.6672, 0.8309], ["O", "1a", 0.3264, 0.9451, 0.1889], ["O", "1a", 0.6009, 0.0706, 0.8088], ["O", "1a", 0.6888, 0.3074, 0.5497], ["O", "1a", 0.7112, 0.9386, 0.5596], ["O", "1a", 0.7164, 0.9237, 0.195], ["O", "1a", 0.7357, 0.32, 0.1783], ["O", "1a", 0.8217, 0.6832, 0.4454]], "relaxed_in": "r²SCAN", "starting_structure": "a guess, made by putting other elements into another crystal's structure, and relaxing or resizing it with learned potentials"}, "ground_state": {"method": "r²SCAN", "program": "dft", "energy_above_hull_meV_per_atom": 0, "magnetic_order": "none"}, "notes_on_the_results": {"notes": ["Miller's ratio is the powder's d over the cube of the mean linear susceptibility. The run bounds its own numerical error at 0.10 pm/V in an entry of d.", "A polar vibration, at 9 cm⁻¹, is too near zero to tell whether the crystal would distort.", "The remaining notes are on the crystal's structure and ground state.", "The crystal's relaxation moved far from the starting structure.", "The crystal's structure is within 0.1 Å of space group Cm."]}, "run_times": {"this_property": ["r²SCAN DFPT Raman tensors and χ⁽²⁾ with their ground state (21 atoms, 3×3×3 k-mesh, 6×6×6 k-mesh for the field's response in a reduced basis): 2.3 h on 16 vCPUs (AMD EPYC)."]}}